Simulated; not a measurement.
{"formula": "RuTe2", "space_group": "Pnnm", "property": "point defect", "of": {"defect": "F on Te's site"}, "method": {"name": "DD-RSH-CAM supercell at one k-point, with the atoms held where r²SCAN left them after a search in PBEsol, and corrected for its size", "program": "VASP 6.6.1, with our DFT code for the band gap and the permittivities, our DFT code for the step to the valence-band top, and pydefect 0.10.1 for the correction", "known_error": "Seventeen donors' levels were 0.19 eV from measured ones on average, but the six deeper than 0.1 eV were 0.4 off and the worst 1.7. Any check of this hybrid's levels against measurement, here or in the notes, used r²SCAN's step from the supercell's highest filled level to the valence-band top. None was repeated with the hybrid's own step, which is used here. That step is calculated in our DFT code, and is taken to be the same in VASP."}, "notes": ["Charges from +1 to −3 were calculated, in a supercell of 48 atoms whose images lie 10.7 Å apart. There, at one mean-value k-point, away from Γ, VASP relaxed 21 defect structures with PBEsol, and then, with r²SCAN, the best at each charge that the defect held. A relaxation stops, often at its first step in the second functional, once it is predicted to gain under 4 meV more in the first or 8 meV in the second, and that gain is counted. One that runs out of steps may have up to 50 meV left. The size correction (after Kumagai and Oba) uses a static permittivity of 19 to 28 by axis.", "Only the nearest neighbours are listed, so longer bonds may be left out."], "caution": "Some of these results are doubtful; see the notes after them.", "structure": {"cell": {"a": 5.334, "b": 6.441, "c": 4.039}, "sites": [["Ru", "2a", 0, 0, 0], ["Te", "4g", 0.2196, 0.3671, 0]], "relaxed_in": "r²SCAN", "starting_structure": "a measured one from the Crystallography Open Database"}, "values": {"host_band_gap_eV": 0.95, "stable_charges": null, "transition_levels": [{"charges": "0/-1", "above_valence_band_eV": 0.23, "below_conduction_band_eV": 0.72}, {"charges": "-1/-2", "above_valence_band_eV": null, "below_conduction_band_eV": null}]}, "ground_state": {"method": "r²SCAN", "program": "our DFT code", "energy_above_hull_meV_per_atom": 0, "magnetic_order": "none"}, "notes_on_the_results": {"notes": ["VASP then ran DD-RSH-CAM on five of the defect's structures and on the perfect cell, with the atoms held. Those are the states that were stable in r²SCAN or might become so, and the hybrid hasn't tested any other charge. The valence-band top is the perfect cell's highest level, moved by DD-RSH-CAM's own step from its k-point to the true top, and the gap of 1.0 eV is DD-RSH-CAM's by our DFT code. These values leave out spin–orbit coupling, which narrows the ground state's gap by 0.06 eV. The step from the perfect cell's highest filled level to the valence-band top is 0.47 eV, by two DD-RSH-CAM runs in our DFT code on r²SCAN's structures: the perfect supercell at its one k-point, and the crystal's own cell on a k-mesh. Having only one k-point shifts that level, usually downwards through the exact exchange, and counting the step from it cancels that error. DD-RSH-CAM's share of exact exchange falls from 100% at short range to 6% at long range, which is the inverse of the crystal's electronic permittivity, and is half way between at 0.4 Å. Where a band edge is made of d levels whose shell isn't full, DD-RSH-CAM's gap can be far too wide: by 1 to 3 eV in the monoxides from MnO to NiO (Liu et al., 2020, J. Phys.: Condens. Matter 32, 015502). In our tests it is 0.7 eV too wide in TiO₂, whose shell is empty, and in LiCoO₂, whose cobalt has no moment, it is 6.5 eV where HSE06 gives 4.2.", "A carrier is widely spread in the hybrid. In so small a cell its exchange with itself and the size correction then make its level too deep, so that isn't settled.", "As the Fermi level rises through the gap, the defect's charge seems to go from 0 to −1, then −2. (0/−1) lies 0.23 eV above the valence-band top and 0.72 eV below the conduction-band bottom. (−1/−2) isn't settled, and came out 0.78 eV above the valence-band top and 0.17 eV below the conduction-band bottom. No positive state was found to be stable in the gap (though the crossing (+1/0) lies only 0.16 eV inside the valence band).", "Counting from the valence-band top, the study from r²SCAN's energies, in HSE06's gap of 1.1 eV, has (+1/0) at 0.14 eV; (0/−1) at 0.38 eV. That puts (+1/0) 0.94 eV and (0/−1) 0.69 eV below HSE06's conduction-band bottom.", "At a charge of 0, with one unpaired electron and 39% of the atoms' spin on one Te, it has 1 Ru at 2.15 Å, where Te had 3 Ru at 2.65 Å and 1 Te at 2.90 Å (of which 2 Ru are now 2.92 to 3.00 Å away and 1 Te is now 3.15 Å away), and lies 0.5 Å off the site. At a charge of −1, it has 1 Ru at 2.16 Å, where Te had 3 Ru at 2.65 Å and 1 Te at 2.90 Å (of which 2 Ru are now 2.88 to 2.91 Å away and 1 Te is now 3.16 Å away), and lies 0.6 Å off the site. At a charge of −2, with one unpaired electron and 69% of the atoms' spin on two Ru, it has 1 Ru at 2.14 Å, where Te had 3 Ru at 2.65 Å and 1 Te at 2.90 Å (of which 2 Ru are now 2.94 Å away and 1 Te is now 3.23 Å away), and lies 0.7 Å off the site.", "At a charge of −2 a carrier has a wide orbital, which in so small a cell gains up to 0.11 eV too much by exchange with itself, so it may be bound that much less.", "That near the conduction-band bottom, and at so high a charge, (−1/−2) may not lie in the gap at all, given the error of the correction for the cell's size.", "The remaining notes are on the crystal's structure and ground state.", "Without spin–orbit coupling, a narrow gap in r²SCAN of a compound of Sb, Te, Hg or Tl can be too wide as well as too narrow."]}, "run_times": {"this_property": ["Our DFT code, r²SCAN DFPT permittivity and Born charges with their ground state (6 atoms, 160 k-points, further k-points of its own for the field's response): 44 s on 4 vCPUs (AMD EPYC 9R45).", "Our DFT code, RPA@r²SCAN dielectric matrix at one q-point with its ground state (6 atoms, 4 k-points, 1,246 empty bands, 150 eV screening cutoff): 36 s on 16 vCPUs (Intel Xeon).", "Our DFT code, DD-RSH-CAM single point, 2 runs (6 atoms, 128 k-points): 60 to 74 s each on 16 vCPUs (Intel Xeon).", "Our DFT code, DD-RSH-CAM's screened stand-in single point with band energies (6 atoms, 128 k-points, bands at 5 k-points): 2.0 min on 16 vCPUs (Intel Xeon).", "Our DFT code, r²SCAN single point (6 atoms, 72 k-points): 5 s on 4 vCPUs (Intel Xeon 6975P-C).", "Our DFT code, HSE06 single point with band energies (6 atoms, 128 k-points, bands at 5 k-points): 91 s on 16 vCPUs (AMD EPYC).", "Our DFT code, r²SCAN single point with band energies (6 atoms, 180 k-points, bands at 4 k-points): 10 s on 4 vCPUs (Intel Xeon Platinum 8488C).", "Our DFT code, r²SCAN DFPT Γ-point phonons, permittivity and Born charges with their ground state (6 atoms, 160 k-points, further k-points of its own for the field's response): 82 s on 4 vCPUs (AMD EPYC 9R45).", "pydefect, finite-size charge corrections, 25 runs: 2 to 4 s each on 4 vCPUs, summing to 71 s.", "Our DFT code, DD-RSH-CAM single point of the perfect supercell for the step to the valence-band top (48 atoms, 1 k-point): 31 s on 16 vCPUs (Intel Xeon).", "Our DFT code, DD-RSH-CAM single point with band edges for the step to the valence-band top (6 atoms, 120 k-points): 36 s on 16 vCPUs (Intel Xeon).", "Its runs, timed or not, include those on the perfect crystal, and the semilocal search for the defect's structures."]}}